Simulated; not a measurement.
{"material": "amorphous La₈₈Si₁₂ oxynitride with 18% N", "nominal_atomic_percent": {"La": 36.2, "N": 10.6, "O": 48.27, "Si": 4.94}, "how_its_cells_were_made": "The learned potential PET-MAD-S 1.6 cooled 6 melts of about 102 atoms (starting temperature 3500 to 4000 K) at 77 to 240 K/ps, with its pressure corrected to DFT's, to 45% of their starting temperature, and then to 300 K in a few ps. VASP, in r²SCAN+rVV10 without spin, then relaxed each glass's atoms and volume at 0 K. Springs kept the hot anions from pairing. So fast a quench leaves more disorder than a real glass has, and the composition may really crystallise or unmix.", "cells": 6, "density": {"method": "The volume that VASP's r²SCAN+rVV10 gave after the learned potential's quench.", "known_error": "It was 4% from the measured density (root mean square) in 45 oxide glasses and dense films.", "g_per_cm3": 5.94}, "thermal_conductivity": {"method": "Calculated by the harmonic theory of Allen and Feldman, in r²SCAN+rVV10 without spin, by our plane-wave PAW DFT code. That relaxed each cell's atoms again at its volume, to 0.003 eV/Å, and found its force constants by perturbation theory, at 500 eV and Γ. They were interpolated to 4×4×4 wavevectors, with the long-ranged forces of the Born charges. A mode's diffusivity sums its couplings to the others by the heat flux, and we gave that sum's delta function a Gaussian's standard deviation of 0.78 to 0.8 meV, which is four spacings of the lower half of the modes. The modes have Bose–Einstein statistics, and the structure is frozen at every temperature. Anharmonicity, the long free paths of sound waves, any electrons' heat and a film's interfaces are left out.", "known_error": "It usually reads low, and it failed its check on films. For about 55 bulk oxide glasses at room temperature, it gave a median 0.8 of the measured value, and 0.65 to 1.1 for eight in ten. About a quarter of those were measured as diffusivities, which we multiplied by our own heat capacities. For 19 oxide and nitride films the median was 0.8 too, but that range was 0.5 to 1.6, and it predicted the changes between one laboratory's films no better than assuming none. In–Zn and In–Ga–Zn oxides read 0.45 to 0.75, and no oxide of Hf or Zr could be checked. Other temperatures are nearly unchecked, and the cold values can be much lower still, as Si₃N₄'s was at 100 K.", "numerical_tests": "In tests on three to fourteen oxide cells each, other k-points, a higher cutoff or HSE06 moved the value at 300 K by under 2%. Twice the atoms moved Al₂O₃'s by 2%, and SiO₂'s by −1 ± 8%. VASP's force constants, with our own sum, agreed within 3% in two cells.", "cautions": ["Some of these results are doubtful; see the notes after them."], "at_300_k_w_per_m_k": 0.689, "its_standard_error_over_the_cells": 0.007, "by_cell_at_300_k_w_per_m_k": {"1": 0.722, "2": 0.689, "3": 0.683, "4": 0.667, "5": 0.682, "6": 0.692}, "thermal_diffusivity_at_300_k_mm2_per_s": 0.343, "by_temperature_w_per_m_k": {"100 K": 0.416, "150 K": 0.534, "200 K": 0.609, "250 K": 0.657, "300 K": 0.689, "400 K": 0.726, "500 K": 0.745, "600 K": 0.756}, "notes_on_the_results": {"cautions": ["In cells 1, 2 and 4, some interpolated modes away from Γ are imaginary, and are left out."]}}, "minimum_thermal_conductivity": {"method": "Cahill and Pohl's formula, for comparison, with the speeds of sound from Voigt's averages of VASP's r²SCAN+rVV10 elastic constants. For those a learned potential proposed how the ions follow a strain.", "known_error": "For about 75 oxides and nitrides, the value at 300 K was a median 1.0 times the measured one, and 0.7 to 1.6 for eight in ten. Such cells' Young's moduli average about a fifth under the measured ones, so the speeds are probably a tenth low.", "longitudinal_and_transverse_speeds_km_per_s": [4.34, 2.18], "at_300_k_w_per_m_k": 0.68, "at_high_temperature_w_per_m_k": 0.73}, "thermodynamics": {"method": "Our harmonic sums over the same r²SCAN+rVV10 modes of our DFT code, at constant volume.", "known_error": "They weren't checked against measurements. They leave out anharmonicity, expansion, the glass transition and the configurational entropy.", "heat_capacity_j_per_g_k": {"100 K": 0.176, "150 K": 0.243, "200 K": 0.288, "250 K": 0.318, "300 K": 0.338, "400 K": 0.364, "500 K": 0.378, "600 K": 0.387}, "vibrational_entropy_at_300_k_j_per_k_and_mole_of_atoms": 25.8, "zero_point_energy_mev_per_atom": 54.1}, "vibrations": {"method": "Our sums over the same harmonic r²SCAN+rVV10 modes and Allen–Feldman diffusivities of our DFT code, with the cells pooled. A participation ratio is 1 where all atoms share a mode's energy equally.", "known_error": "They weren't checked against measurements. In four cells of various glasses, VASP's wavenumbers agreed within about 5 cm⁻¹ (root mean square). So small a cell describes the lowest band poorly, and overstates a localised mode's participation ratio.", "columns": ["per cent of the modes", "their mean diffusivity in mm²/s", "per cent of the conductivity at 300 K", "their mean participation ratio at Γ", "per cent of the infrared intensity at Γ, by the Born charges of every cell"], "by_wavenumber_per_cm": {"0 to 100": [16.1, 0.529, 29.9, 0.27, 2.0], "100 to 200": [24.6, 0.352, 29.4, 0.35, 16.7], "200 to 300": [19.7, 0.268, 16.6, 0.35, 37.4], "300 to 400": [15.6, 0.274, 12.1, 0.29, 18.8], "400 to 500": [9.0, 0.337, 7.4, 0.33, 7.9], "500 to 600": [8.1, 0.257, 4.4, 0.24, 3.6], "600 to 700": [0.3, 0.017, 0.0, 0.04, 0.2], "700 to 800": [2.0, 0.033, 0.1, 0.04, 3.6], "800 to 900": [3.1, 0.063, 0.2, 0.05, 6.3], "900 to 1000": [1.3, 0.047, 0.1, 0.03, 3.5], "1000 to 1100": [0.1, 0.013, 0.0, 0.02, 0.1]}}, "dielectric_response": {"method": "Perturbation theory in r²SCAN+rVV10 by our DFT code, on a shifted 2×2×2 mesh, with the ions' part from the harmonic modes at Γ. One soft mode can dominate that part in a cell, so these are medians over every cell.", "known_error": "These weren't themselves checked against measurements. In 356 oxide cells both constants were a median 2% above those of a method in VASP, whose static constant erred by about 25% against measured oxides. That one was 1.6 to 1.8 times too high for five of nine films with much La or Zr, and only 0.4 to 0.6 of the four highest measured constants, those of Nb₂O₅, SrTa₂O₆, LaLuO₃ and a bismuth borate.", "electronic_dielectric_constant": 4.61, "static_dielectric_constant": 26.7, "mean_born_charges_e": {"La": 4.0, "N": -3.18, "O": -2.62, "Si": 3.08}}, "notes_on_the_results": {"remarks": ["1 of the 6 melts showed Bragg peaks at first, and ended amorphous only when cooled again, faster."]}, "run_times": ["r²SCAN+rVV10 relaxation, perturbation theory with a field and Allen–Feldman sums in our DFT code, 6 runs (100 to 102 atoms): 762 to 1,019 s each on 16 vCPUs (AMD EPYC)."]}